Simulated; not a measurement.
{"subject": "A step of wet etching: the B–O bond of BF₂–OSi(OH)₃, attacked in water by F⁻ with NH₄⁺, with 3 further water molecules", "context": "The cluster is a free molecule that stands for one site of borosilicate glass, with no lattice to hold it. The etchant is met in ammonium fluoride. Clusters and etchants are crossed systematically, so this needn't be a workable etch, and one step's rate isn't a film's etch rate.", "cluster_smiles": "O[Si](O)(O)[O:2][B:1](F)F", "etchant_smiles": "[F-:3].[NH4+]", "numbered_atoms": "1 is the centre, 2 leaves it, and 3 or an atom like it attacks. Protons on N, O, S and halogens are free to move, so the names are of the starting forms.", "total_charge": 0, "method": {"search": "A learned potential (OrbMol-v2), with a correction for the solvent that we fitted to DFT, searched at random for the complexes, intermediates and saddles, with protons passing directly or by way of the other molecules. It kept only paths on which the named etchant breaks the named bond, though a water may bind the centre too, and which leave the cluster's other bonds whole. So an attack by another of the molecules, on another bond or on a capping group may be faster. Most of that search ran on a quicker network that we taught to copy the potential, which then refined the lowest. All structures are closed shells, so no path by way of radicals, or of the solid's own electrons and holes, was searched.", "structures_and_vibrations": "B3LYP-D4 in PySCF, in a C-PCM continuum of water with SMD's radii (but at least 2 Å for metals), then converged the lowest candidates, followed each saddle downhill to both its ends by relaxations in short steps, and gave the vibrations, by differences of its forces. Its basis is def2-SVP on H to F, and def2-TZVP on heavier atoms without the main groups' f functions, with diffuse functions on N, chalcogens and halogens. Every structure, vibration and energy here is from DFT or beyond. ", "energies": "Final energies are single points by PySCF, in the def2-TZVPD basis with density fitting, in SMD's continuum of water at 25 °C, with SMD18's radii for Br and I and at least 2 Å for each metal. Elements past Kr have def2's scalar-relativistic core potentials, and there is no other relativity, no spin–orbit coupling and no counterpoise correction. The second continuum is C-PCM, with 1.2 times the van der Waals radii (1.32 Å for H, and at least 2.4 Å for metals) and no surface tensions. The values in a vacuum are on the same structures. There most ions with two or more negative charges don't bind their last electrons, which only the basis holds in. CCSD(T) is a composite estimate of its basis limit in a vacuum, with ωB97M-V's solvation energy added: Hartree–Fock in quadruple zeta, MP2's correlation extrapolated from triple and quadruple zeta (both by PySCF), and Psi4's DLPNO-CCSD(T) less its local MP2 in triple zeta, with its normal cut-offs, but for a tight one on pairs and looser ones on triples. The bases are jun-cc-pV(n+d)Z for H, B to F and Al to Cl, cc-pwCVnZ for the d block, and aug-cc-pwCVnZ less its highest diffuse shell for the heavier p block, with core potentials from Cu on. The d block's outer cores and the heavier p block's d shells are correlated, and other cores are frozen. On 14 small reactions of ours, the local approximation was 0.014 eV (0.6% of their mean size) from canonical CCSD(T) on average, and at most 0.04 eV (3%), and bound every complex a little too weakly.", "charges_and_bond_orders": "Charges, Wiberg's bond orders (both in intrinsic atomic orbitals) and frontier levels are ωB97M-V's in SMD. Atoms are numbered by their lines in that point's own structure, and angles are in degrees.", "free_energies": "A free energy adds to each method's energy the zero-point and thermal terms of a rigid rotor and harmonic oscillator, with Grimme's free-rotor entropy for soft modes, at 1 mol/L. Each state is the lowest arrangement that was found for it, with no symmetry number or entropy of conformers, so values are for one bond. Changes of conformer and of hydrogen bonds, the moves of protons away from an intermediate's centre or within the reactants' and products' complexes, and a metal's uptake of water are all taken to be fast.", "barriers_and_rates": "The barrier is the largest rise in free energy along the path, from the separate reactants, their complex, or any intermediate that is reached before that rise's top. B3LYP-D4, with estimated thermal terms, judges which minima off the path are so reached. But where such a minimum seemed deep enough to raise the barrier, and its way in lay within about 30 kJ/mol of that top, ωB97M-V at 25 °C settles it for all methods. Every method's barrier is along the path that is lowest by ωB97M-V, which needn't be its own lowest. Rates are Eyring's, with no tunnelling or recrossing. The continuum is that of pure water at 25 °C at every temperature, which is a rough stand-in for a hot or concentrated bath, and its own entropy is counted in the energy. Bringing molecules together costs a gas's entropy here, so a barrier from the separate reactants probably grows too fast with temperature, by roughly 15 kJ/mol in 100 K, and these rates give no reliable activation energy."}, "known_errors": "These calculations missed their check against measurements, in every method. On 31 measured rates of molecules in water, ωB97M-V's barriers are 13 kJ/mol (17%) off on average, which is over a hundredfold in rate. It orders 49 of 53 clearly different pairs of molecules' rates rightly, but its differences are about as far off as the measured ones are large. Against 19 etch rates of Si, Ge and their compounds, each taken as one site's barrier, it's 27 kJ/mol (30%) off, and orders only 16 of 21 clear pairs rightly, so it doesn't predict selectivities. Its 22 activation energies are 30 kJ/mol (51%) too low on average. No molecule tested an oxidation, fluoride's attack on Si, or any bond of Si or Ge but Si–O, and nothing tested HfO₂, ZrO₂, a low-k film or any III–V compound but AlN. For four reactions of fluoroborates, ωB97M-V's barriers are 16 kJ/mol (17%) off on average. In our own tests, three new searches in place of the one, with an earlier and less thorough way of following them up, moved 102 barriers by 4 kJ/mol (6%) on average, 13 of them by over 10, and by at most 26. Converging and vibrating the structures again in a triple-zeta basis on every atom moved 21 smaller cases' barriers by 1.2 kJ/mol (1.4%) on average, and by at most 4. The forces leave out the grid's response. Adding it, on a finer grid, moved 34 structures' free energies by 0.3 kJ/mol on average (0.4% of a typical barrier), and by at most 3.", "separate_reactants": {"about": "The zero of every level is the cluster alone at 1 mol/L, and the etchant together with its waters at 1 mol/L, each in the continuum. That leaves out the coming together of F⁻ and NH₄⁺ from a dilute bath, whose free energy is −6 kJ/mol by ωB97M-V at 1 mol/L, from three waters round each. The etchant's waters are arranged as in a further search, for forms with fewer hydrogen bonds, whose softer vibrations lower the free energy. ", "cluster": {"centre": "B6", "centre's_charge": 1.18, "centre's_neighbours": [{"atoms": "B6–O5", "group": "O(Si), which leaves", "length_ang": 1.337, "bond_order": 1.03, "charge": -0.87, "hydrogen_bonds_accepted": 0}, {"atoms": "B6–F7", "group": "F", "length_ang": 1.334, "bond_order": 0.87, "charge": -0.44, "hydrogen_bonds_accepted": 0, "angle_from_the_leaving_atom": 121}, {"atoms": "B6–F8", "group": "F", "length_ang": 1.338, "bond_order": 0.86, "charge": -0.44, "hydrogen_bonds_accepted": 0, "angle_from_the_leaving_atom": 123}], "highest_filled_eV": -11.896, "lowest_empty_eV": 0.485}, "etchant_with_its_waters": {"molecules": "F⁻ + NH₄⁺ + 3 H₂O", "highest_filled_eV": -11.274, "imaginary_modes_counted_as_real_per_cm": ["50i", "33i", "23i", "15i"]}}, "lowest_path_found": [{"point": "the reactants' complex", "molecules": "BSiH₃O₄F₂ + F⁻ + NH₄⁺ + 3 H₂O", "free_energy_at_25_C_kJ_per_mol": {"ωB97M-V": 24.1, "PBE0-D3(BJ)": 17.4, "r²SCAN-D4": 14.2, "LC-ωPBE-D3(BJ)": 28.0, "ωB97M-V in C-PCM": 19.2}, "energy_without_thermal_terms_by_ωB97M-V_kJ_per_mol": -62.2, "centre": "B6", "centre's_charge": 1.15, "centre's_neighbours": [{"atoms": "B6–O5", "group": "O(Si), which leaves", "length_ang": 1.33, "bond_order": 1.06, "charge": -0.87, "hydrogen_bonds_accepted": 0}, {"atoms": "B6–F7", "group": "F", "length_ang": 1.339, "bond_order": 0.86, "charge": -0.44, "hydrogen_bonds_accepted": 0, "angle_from_the_leaving_atom": 123}, {"atoms": "B6–F8", "group": "F", "length_ang": 1.339, "bond_order": 0.86, "charge": -0.44, "hydrogen_bonds_accepted": 0, "angle_from_the_leaving_atom": 121}]}, {"point": "held point 1", "what": "No lower saddle was found for this part, in which B6–O11 forms, H17 moves from O13 to F9 and H21 moves from O11 to O13. In its place this is the structure relaxed with B6–O11 held apart, from which DFT falls to the bonded side when it's let go.", "force_left_on_that_bond_eV_per_ang": 0.1, "free_energy_at_25_C_kJ_per_mol": {"ωB97M-V": 22.6, "PBE0-D3(BJ)": 15.3, "r²SCAN-D4": 13.4, "LC-ωPBE-D3(BJ)": 25.7, "ωB97M-V in C-PCM": 11.5}, "energy_without_thermal_terms_by_ωB97M-V_kJ_per_mol": -57.4, "note": "By ωB97M-V, with the thermal terms, it lies under a neighbouring minimum, and so is no barrier from that side.", "centre": "B6", "centre's_charge": 1.14, "centre's_neighbours": [{"atoms": "B6–O5", "group": "O(Si), which leaves", "length_ang": 1.333, "bond_order": 1.04, "charge": -0.87, "hydrogen_bonds_accepted": 0}, {"atoms": "B6–F7", "group": "F", "length_ang": 1.339, "bond_order": 0.86, "charge": -0.44, "hydrogen_bonds_accepted": 0, "angle_from_the_leaving_atom": 124}, {"atoms": "B6–F8", "group": "F", "length_ang": 1.338, "bond_order": 0.86, "charge": -0.44, "hydrogen_bonds_accepted": 0, "angle_from_the_leaving_atom": 121}, {"atoms": "B6–O11", "group": "OH₂", "length_ang": 3.097, "bond_order": 0.04, "charge": -0.78, "hydrogen_bonds_accepted": 1, "angle_from_the_leaving_atom": 95}], "other_imaginary_modes_counted_as_real_per_cm": ["29i"]}, {"point": "intermediate 1", "what": "an adduct", "molecules": "BSiH₄O₅F₂⁻ + HF + NH₄⁺ + 2 H₂O", "free_energy_at_25_C_kJ_per_mol": {"ωB97M-V": -39.5, "PBE0-D3(BJ)": -42.8, "r²SCAN-D4": -45.6, "LC-ωPBE-D3(BJ)": -38.2, "ωB97M-V in C-PCM": -48.3}, "energy_without_thermal_terms_by_ωB97M-V_kJ_per_mol": -125.9, "centre": "B6", "centre's_charge": 1.02, "centre's_neighbours": [{"atoms": "B6–O5", "group": "O(Si), which leaves", "length_ang": 1.447, "bond_order": 0.77, "charge": -0.91, "hydrogen_bonds_accepted": 1}, {"atoms": "B6–F7", "group": "F", "length_ang": 1.418, "bond_order": 0.72, "charge": -0.52, "hydrogen_bonds_accepted": 0, "angle_from_the_leaving_atom": 109}, {"atoms": "B6–F8", "group": "F", "length_ang": 1.422, "bond_order": 0.72, "charge": -0.52, "hydrogen_bonds_accepted": 0, "angle_from_the_leaving_atom": 111}, {"atoms": "B6–O13", "group": "OH", "length_ang": 1.481, "bond_order": 0.71, "charge": -0.71, "hydrogen_bonds_accepted": 1, "angle_from_the_leaving_atom": 109}]}, {"point": "saddle 1", "what": "Between the two ends of its descents, B6–F9 forms, B6–O5 breaks and H22 moves from F9 to O5.", "unstable_mode_per_cm": "43i", "that_mode_mostly_changes": ["O5–B6"], "free_energy_at_25_C_kJ_per_mol": {"ωB97M-V": 42.4, "PBE0-D3(BJ)": 39.0, "r²SCAN-D4": 33.2, "LC-ωPBE-D3(BJ)": 48.2, "ωB97M-V in C-PCM": 33.6}, "energy_without_thermal_terms_by_ωB97M-V_kJ_per_mol": -42.7, "centre": "B6", "centre's_charge": 1.12, "centre's_neighbours": [{"atoms": "B6–O5", "group": "OH(Si), which leaves", "length_ang": 2.569, "bond_order": 0.09, "charge": -0.94, "hydrogen_bonds_accepted": 0}, {"atoms": "B6–F7", "group": "F", "length_ang": 1.341, "bond_order": 0.85, "charge": -0.44, "hydrogen_bonds_accepted": 0, "angle_from_the_leaving_atom": 99}, {"atoms": "B6–F8", "group": "F", "length_ang": 1.344, "bond_order": 0.84, "charge": -0.45, "hydrogen_bonds_accepted": 0, "angle_from_the_leaving_atom": 88}, {"atoms": "B6–O11", "group": "OH", "length_ang": 1.342, "bond_order": 1.05, "charge": -0.75, "hydrogen_bonds_accepted": 0, "angle_from_the_leaving_atom": 91}], "other_changing_bonds": [{"atoms": "O5–H22", "length_ang": 1.038, "bond_order": 0.62}, {"atoms": "F9–H22", "length_ang": 1.407, "bond_order": 0.21}]}, {"point": "the products' complex", "molecules": "SiH₄O₄ + BHOF₃⁻ + NH₄⁺ + 2 H₂O", "free_energy_at_25_C_kJ_per_mol": {"ωB97M-V": -55.4, "PBE0-D3(BJ)": -57.0, "r²SCAN-D4": -57.7, "LC-ωPBE-D3(BJ)": -50.1, "ωB97M-V in C-PCM": -63.4}, "energy_without_thermal_terms_by_ωB97M-V_kJ_per_mol": -142.6, "centre": "B6", "centre's_charge": 1.07, "centre's_neighbours": [{"atoms": "B6–O5", "group": "OH(Si), which leaves", "length_ang": 4.723, "bond_order": 0, "charge": -0.94, "hydrogen_bonds_accepted": 0}, {"atoms": "B6–F7", "group": "F", "length_ang": 1.435, "bond_order": 0.68, "charge": -0.5, "hydrogen_bonds_accepted": 1}, {"atoms": "B6–F8", "group": "F", "length_ang": 1.421, "bond_order": 0.7, "charge": -0.5, "hydrogen_bonds_accepted": 1}, {"atoms": "B6–F9", "group": "F", "length_ang": 1.406, "bond_order": 0.74, "charge": -0.51, "hydrogen_bonds_accepted": 0}, {"atoms": "B6–O11", "group": "OH", "length_ang": 1.449, "bond_order": 0.77, "charge": -0.75, "hydrogen_bonds_accepted": 2}]}], "other_minima": [{"point": "intermediate 2", "what": "an adduct", "molecules": "BSiH₃O₄F₃⁻ + NH₄⁺ + 3 H₂O", "free_energy_at_25_C_kJ_per_mol": {"ωB97M-V": -65.1, "PBE0-D3(BJ)": -64.5, "r²SCAN-D4": -65.9, "LC-ωPBE-D3(BJ)": -58.8, "ωB97M-V in C-PCM": -73.6}, "energy_without_thermal_terms_by_ωB97M-V_kJ_per_mol": -155.0, "centre": "B6", "centre's_charge": 1.05, "centre's_neighbours": [{"atoms": "B6–O5", "group": "O(Si), which leaves", "length_ang": 1.443, "bond_order": 0.78, "charge": -0.93, "hydrogen_bonds_accepted": 1}, {"atoms": "B6–F7", "group": "F", "length_ang": 1.42, "bond_order": 0.71, "charge": -0.52, "hydrogen_bonds_accepted": 0, "angle_from_the_leaving_atom": 111}, {"atoms": "B6–F8", "group": "F", "length_ang": 1.409, "bond_order": 0.72, "charge": -0.52, "hydrogen_bonds_accepted": 0, "angle_from_the_leaving_atom": 110}, {"atoms": "B6–F9", "group": "F", "length_ang": 1.438, "bond_order": 0.67, "charge": -0.51, "hydrogen_bonds_accepted": 1, "angle_from_the_leaving_atom": 111}]}], "ways_into_side_wells": [{"from": "the reactants' complex", "to": "intermediate 2", "point": "held point 2", "what": "No lower saddle was found for this part, in which B6–F9 forms. In its place this is the structure relaxed with B6–F9 held apart, from which DFT falls to the bonded side when it's let go.", "force_left_on_that_bond_eV_per_ang": 0.08, "free_energy_at_25_C_kJ_per_mol": {"ωB97M-V": 20.8, "PBE0-D3(BJ)": 15.7, "r²SCAN-D4": 10.8, "LC-ωPBE-D3(BJ)": 25.6, "ωB97M-V in C-PCM": 12.4}, "energy_without_thermal_terms_by_ωB97M-V_kJ_per_mol": -61.5, "note": "By ωB97M-V, with the thermal terms, it lies under a neighbouring minimum, and so is no barrier from that side.", "centre": "B6", "centre's_charge": 1.13, "centre's_neighbours": [{"atoms": "B6–O5", "group": "O(Si), which leaves", "length_ang": 1.333, "bond_order": 1.05, "charge": -0.86, "hydrogen_bonds_accepted": 0}, {"atoms": "B6–F7", "group": "F", "length_ang": 1.339, "bond_order": 0.86, "charge": -0.44, "hydrogen_bonds_accepted": 0, "angle_from_the_leaving_atom": 120}, {"atoms": "B6–F8", "group": "F", "length_ang": 1.339, "bond_order": 0.86, "charge": -0.44, "hydrogen_bonds_accepted": 0, "angle_from_the_leaving_atom": 124}, {"atoms": "B6–F9", "group": "F", "length_ang": 3.007, "bond_order": 0.04, "charge": -0.68, "hydrogen_bonds_accepted": 3, "angle_from_the_leaving_atom": 91}]}], "net_reaction": {"about": "That bond's reaction with the neutral reagent, between separate molecules in the continuum with no explicit water, each at 1 mol/L but for water, which is pure. Against eight measured equilibria, ωB97M-V's net reactions are 28 kJ/mol (109%) too favourable for the four in which HF replaces a borate's OH, and 6 (47%) off on average for the rest. Against the NBS tables (Wagman et al., J. Phys. Chem. Ref. Data 11, Suppl. 2, 1982), ωB97M-V in SMD hydrates a lone HF 14 kJ/mol (43%) too weakly, and a water 4 kJ/mol (16%) too strongly, which by itself makes the side with HF too high.", "smiles": "F + O[Si](O)(O)OB(F)F >> FB(F)F + O[Si](O)(O)O", "free_energy_at_25_C_kJ_per_mol": {"ωB97M-V": -12.2, "PBE0-D3(BJ)": -12.0, "r²SCAN-D4": -15.0, "LC-ωPBE-D3(BJ)": -10.8, "CCSD(T)": -12.9, "ωB97M-V in C-PCM": -6.5}, "energy_without_thermal_terms_by_ωB97M-V_kJ_per_mol": -4.2}, "other_saddles_or_held_points": {"about": "These are the structures' own B3LYP-D4 energies, with no thermal terms, above the reactants' complex. None is on the paths above.", "list": [{"between": ["intermediate 1", "an adduct"], "is_a_saddle": true, "energy_kJ_per_mol": -28.4, "changing_bonds_ang": ["O–H 1.13", "F–H 1.51", "O–H 1.31"]}, {"between": ["intermediate 2", "an adduct"], "is_a_saddle": true, "energy_kJ_per_mol": -7.5, "changing_bonds_ang": ["O–H 1.22", "O–H 1.20"]}, {"between": ["the products' complex", "a side reaction's product"], "is_a_saddle": false, "energy_kJ_per_mol": 11.1, "changing_bonds_ang": ["B–F 2.56"]}, {"between": ["the products' complex", "intermediate 2"], "is_a_saddle": false, "energy_kJ_per_mol": 86.8, "changing_bonds_ang": ["O–B 3.10"]}, {"between": ["the products' complex", "an adduct"], "is_a_saddle": false, "energy_kJ_per_mol": 104.1, "changing_bonds_ang": ["O–B 3.10"]}]}, "starts_in_the_search": 27466, "series": ["B–OSi(OH)₃, with OH or F on the centre, in which what changes is the number of F groups on the centre", "BF₂–OSi(OH)₃ with each etchant"], "structures_ang": {"the separate cluster": ["O -1.781 0.660 1.053", "Si -0.411 -0.077 0.591", "O 0.725 0.113 1.736", "O -0.546 -1.670 0.285", "O -0.028 0.740 -0.793", "B 0.957 0.749 -1.697", "F 0.916 1.581 -2.739", "F 2.023 -0.056 -1.617", "H -2.229 0.372 1.863", "H 1.533 -0.423 1.716", "H -1.158 -1.988 -0.396"], "the reactants' complex": ["O 0.041 1.229 -0.642", "Si -1.195 0.287 -1.137", "O -1.098 0.002 -2.726", "O -2.653 0.915 -0.808", "O -1.009 -1.181 -0.364", "B -1.388 -1.840 0.727", "F -2.237 -1.342 1.634", "F -0.918 -3.068 0.977", "F -0.005 1.557 1.850", "N 1.785 -0.387 1.953", "O -2.579 1.989 1.655", "O 1.241 -1.234 -3.253", "O 2.398 -0.179 -0.920", "H 0.065 1.433 0.353", "H -0.276 -0.478 -3.022", "H -2.739 1.358 0.083", "H 2.560 -0.194 2.595", "H 1.361 -1.286 2.206", "H 1.058 0.386 2.006", "H 2.142 -0.438 0.979", "H -1.604 1.881 1.831", "H -2.740 2.944 1.680", "H 1.765 -0.970 -2.461", "H 1.168 -2.199 -3.198", "H 1.660 0.476 -0.887", "H 3.196 0.338 -1.110"], "held point 1": ["O -0.445 1.021 1.883", "Si 0.732 1.828 1.107", "O 1.505 2.837 2.133", "O 0.218 2.619 -0.202", "O 1.945 0.788 0.657", "B 2.475 -0.394 0.969", "F 1.939 -1.235 1.862", "F 3.618 -0.796 0.401", "F -1.506 1.502 -1.666", "N -1.064 -2.247 0.598", "O 0.985 -1.960 -1.249", "O -2.451 0.185 0.302", "O 0.201 0.009 -2.929", "H -1.243 0.724 1.370", "H 1.008 3.574 2.520", "H -0.480 2.200 -0.807", "H -0.463 0.592 -2.465", "H -0.277 -2.185 -0.099", "H -1.678 -1.408 0.495", "H -1.608 -3.099 0.434", "H 0.720 -1.244 -1.886", "H 1.174 -2.737 -1.795", "H -2.191 0.693 -0.526", "H -3.373 0.408 0.498", "H -0.682 -2.273 1.550", "H 0.938 0.597 -3.154"], "intermediate 1": ["O -2.849 1.323 1.434", "Si -1.451 1.024 0.639", "O -0.419 2.123 1.247", "O -1.638 1.182 -0.996", "O -0.872 -0.474 0.863", "B -1.405 -1.775 0.518", "F -0.930 -2.737 1.446", "F -2.827 -1.779 0.556", "F 1.288 -1.773 -1.507", "N 1.965 -0.653 1.056", "O 2.015 2.005 0.042", "O 0.946 0.913 -2.195", "O -0.964 -2.133 -0.849", "H -3.585 0.705 1.307", "H 0.487 2.179 0.849", "H -2.075 1.980 -1.330", "H 2.487 -1.006 1.864", "H 1.135 -0.036 -2.047", "H 2.245 0.323 0.830", "H 2.129 -1.244 0.228", "H 2.611 2.759 -0.078", "H 0.942 -0.656 1.236", "H 0.009 1.011 -1.922", "H 1.738 1.707 -0.866", "H 0.285 -1.954 -1.207", "H -1.268 -3.014 -1.119"], "saddle 1": ["O -2.643 -1.231 2.069", "Si -1.359 -0.722 1.185", "O -0.042 -0.670 2.154", "O -0.992 -1.785 -0.029", "O -1.741 0.742 0.618", "B 0.182 2.366 1.127", "F -0.370 3.501 0.675", "F 0.922 1.679 0.241", "F -2.018 1.186 -1.770", "N 0.411 1.060 -2.658", "O 0.129 2.069 2.434", "O 2.379 -1.191 1.202", "O 1.386 -1.314 -1.362", "H -2.547 -2.048 2.582", "H 0.865 -0.908 1.801", "H -1.691 -2.021 -0.659", "H 0.849 0.210 -2.247", "H -0.605 1.136 -2.316", "H 0.437 0.997 -3.680", "H 0.940 1.887 -2.366", "H 0.295 1.113 2.598", "H -1.876 0.913 -0.397", "H 2.186 -1.285 0.239", "H 2.724 -2.054 1.479", "H 1.660 -2.042 -1.940", "H 0.518 -1.588 -0.981"], "the products' complex": ["O -0.758 -0.022 1.439", "Si -0.095 -1.429 1.959", "O 1.468 -1.196 2.380", "O -0.806 -1.952 3.336", "O -0.309 -2.590 0.830", "B 2.124 1.316 -0.232", "F 2.852 0.495 0.694", "F 1.782 0.509 -1.350", "F 2.976 2.355 -0.648", "N -2.137 0.024 -1.080", "O 0.897 1.812 0.358", "O 0.086 -1.674 -1.705", "O -1.024 2.585 -1.495", "H 0.773 -0.979 -1.653", "H 2.016 -0.613 1.818", "H -1.631 -2.454 3.273", "H -1.950 -0.055 -0.064", "H -3.126 -0.144 -1.289", "H -1.847 0.983 -1.378", "H -1.535 -0.673 -1.555", "H 1.066 2.502 1.018", "H 0.367 -2.276 -2.411", "H -0.158 -2.335 -0.115", "H -0.153 0.684 1.083", "H -0.589 2.739 -2.348", "H -0.290 2.389 -0.866"], "intermediate 2": ["O 3.553 0.794 -0.003", "Si 1.916 0.730 0.017", "O 1.434 1.912 -0.998", "O 1.409 0.989 1.552", "O 1.357 -0.701 -0.538", "B 1.556 -2.029 -0.010", "F 2.863 -2.180 0.524", "F 1.350 -2.989 -1.021", "F 0.631 -2.308 1.056", "N -1.236 -0.409 -1.739", "O -1.257 2.297 -0.774", "O -1.960 -1.448 0.813", "O -1.326 1.067 1.664", "H 4.024 -0.017 0.243", "H 0.480 2.170 -0.968", "H 0.429 1.004 1.695", "H -1.523 -0.741 -2.665", "H -0.230 -0.598 -1.568", "H -1.101 -1.898 0.951", "H -1.395 0.612 -1.646", "H -1.719 3.140 -0.898", "H -1.422 2.016 0.159", "H -1.765 -0.893 -0.989", "H -2.633 -2.024 1.206", "H -1.662 0.158 1.459", "H -1.772 1.346 2.478"], "held point 2": ["O 2.603 0.655 -1.996", "Si 2.499 1.046 -0.431", "O 1.401 2.181 -0.059", "O 3.978 1.577 0.001", "O 2.150 -0.358 0.388", "B 1.278 -0.874 1.255", "F 1.261 -2.190 1.498", "F 0.411 -0.139 1.962", "F -0.816 -1.087 -0.893", "N -2.348 -1.614 1.177", "O -2.664 1.157 1.758", "O -1.116 1.431 -0.516", "O 0.915 -1.218 -2.795", "H 1.994 -0.065 -2.340", "H 0.439 1.969 -0.229", "H 4.082 2.060 0.834", "H -1.847 -2.122 1.913", "H -2.586 -0.654 1.512", "H -3.206 -2.125 0.946", "H -1.733 -1.511 0.319", "H -2.168 1.381 0.934", "H -3.547 1.538 1.636", "H -1.515 1.836 -1.300", "H -1.020 0.452 -0.726", "H 1.321 -2.098 -2.787", "H 0.234 -1.230 -2.061"]}, "run_times": ["search by a learned potential (OrbMol-v2) plus a model of solvation, 3 runs (26 atoms): 576 to 725 s each on 32 vCPUs (AMD EPYC, Intel Xeon).", "convergence of saddles, with the descents to their ends, by B3LYP-D4 in C-PCM water, in PySCF, 13 runs (26 atoms): 272 to 1,853 s each on 8 vCPUs (AMD EPYC, Intel Xeon).", "relaxation of the lowest candidates by B3LYP-D4 in C-PCM water, in PySCF, 9 runs (26 atoms): 406 to 806 s each on 8 vCPUs (AMD EPYC, Intel Xeon).", "vibrations by B3LYP-D4 in C-PCM water, in PySCF, 8 runs (26 atoms): 875 to 1,221 s each on 16 vCPUs (AMD EPYC, Intel Xeon).", "def2-TZVPD single points in PySCF, in four functionals in SMD water, and in ωB97M-V also in C-PCM and a vacuum, 13 runs (2 to 26 atoms): 11 to 1,390 s each on 4 vCPUs (AMD EPYC, Intel Xeon).", "search by a learned potential (OrbMol-v2) plus a model of solvation, 5 runs (11 to 26 atoms): 91 to 1,106 s each on 16 vCPUs (AMD EPYC).", "relaxation of the lowest candidates by B3LYP-D4 in C-PCM water, in PySCF, 9 runs (2 to 15 atoms): 12 to 232 s each on 4 vCPUs (AMD EPYC, Intel Xeon).", "vibrations by B3LYP-D4 in C-PCM water, in PySCF, 5 runs (2 to 15 atoms): 7 to 250 s each on 4 vCPUs (AMD EPYC).", "search by a learned potential (OrbMol-v2) plus a model of solvation, 3 runs (2 to 9 atoms): 11 to 208 s each on 4 vCPUs (AMD EPYC)."]}